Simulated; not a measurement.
{"formula": "In2W3O12", "space_group": "Pbcn", "property": "dielectric response", "method": {"name": "r²SCAN perturbation theory, at 0 K", "program": "dft", "known_error": "In our tests against measurements, in r²SCAN, electronic permittivities under 5, in transition metals' compounds, were typically 10% off (4 crystals), and static ones under 20 were 4% off (85, mostly measured at room temperature)."}, "notes": ["The indices and the reflectance, at normal incidence, hold well below the gap and above the vibrations, and the polarisability is by Clausius and Mossotti's relation. A single permittivity is a mean over directions, and the single index and the reflectance follow from the mean electronic permittivity. The principal indices are listed lowest first, and the birefringence is their spread.", "Tensors have x along a and y in the plane of a and b, and a Born tensor is that of the atom at its site's listed position, with a row for each direction of the field. An element's sites are numbered in the structure's order.", "The listed frequencies are harmonic, at Γ and transverse, with each degenerate set given once. Stability away from Γ wasn't calculated.", "The values leave out spin–orbit coupling.", "The remaining notes are on the crystal's structure and ground state.", "In a wide-gap oxide of Ti, V, Nb, Ta, Mo or W, the gap in r²SCAN is typically 0 to 15% below the measured edge of absorption, by our tests."], "caution": "Some of these results are doubtful; see the notes after them.", "structure": {"cell": {"a": 13.412, "b": 9.7, "c": 9.796}, "sites": [["In", "8d", 0.1191, 0.2508, 0.0362], ["W", "4c", 0, 0.5243, 0.25], ["W", "8d", 0.1453, 0.1012, 0.3791], ["O", "8d", 0.0282, 0.175, 0.4184], ["O", "8d", 0.0574, 0.3718, 0.876], ["O", "8d", 0.0924, 0.4181, 0.1742], ["O", "8d", 0.1402, 0.0798, 0.9039], ["O", "8d", 0.1736, 0.1334, 0.2049], ["O", "8d", 0.2372, 0.1749, 0.4866]], "relaxed_in": "r²SCAN", "starting_structure": "a calculated one from the Materials Project"}, "values": {"static_permittivity": 5.65, "electronic_permittivity": 2.8, "ionic_permittivity": 2.85, "refractive_index": 1.67, "principal_refractive_indices": [1.658, 1.678, 1.681], "birefringence": 0.023, "reflectance_below_the_gap": 0.063, "electronic_polarisability_Å3_per_formula_unit": 28.5, "static_permittivity_tensor": [[5.31, 0, 0], [0, 5.76, 0], [0, 0, 5.87]], "electronic_permittivity_tensor": [[2.75, 0, 0], [0, 2.83, 0], [0, 0, 2.81]], "born_charges_e": [{"site": "In", "mean": 4.3, "tensor": [[4.18, -0.05, -0.46], [0.1, 4.39, 0.15], [-0.19, -0.49, 4.34]]}, {"site": "W1", "mean": 3.74, "tensor": [[3.26, 0, 0.23], [0, 4.03, 0], [-0.01, 0, 3.95]]}, {"site": "W2", "mean": 3.83, "tensor": [[3.92, 0.14, 0.62], [-0.02, 3.79, -0.21], [0.03, -0.4, 3.77]]}, {"site": "O1", "mean": -1.59, "tensor": [[-2.78, 0.91, 0.48], [0.96, -1.18, -0.16], [0.36, -0.16, -0.82]]}, {"site": "O2", "mean": -1.71, "tensor": [[-1.18, 0.63, -0.74], [0.74, -1.71, 1.26], [-0.88, 1.26, -2.24]]}, {"site": "O3", "mean": -1.59, "tensor": [[-1.48, 0.83, 0.62], [0.99, -1.89, -0.8], [0.75, -0.83, -1.39]]}, {"site": "O4", "mean": -1.7, "tensor": [[-0.75, 0.26, 0.15], [0.16, -3.38, -0.8], [0.08, -0.82, -0.97]]}, {"site": "O5", "mean": -1.63, "tensor": [[-0.79, 0.12, -0.04], [-0.01, -0.9, 0.65], [0.18, 0.75, -3.2]]}, {"site": "O6", "mean": -1.78, "tensor": [[-2.75, -1.03, -1.32], [-0.84, -1.13, -0.5], [-1.1, -0.59, -1.46]]}], "infrared_active_frequencies_cm-1": [42, 49, 54, 63, 70, 72, 77, 82, 85, 93, 93, 104, 122, 135, 140, 142, 146, 150, 154, 158, 169, 169, 175, 177, 177, 190, 197, 197, 215, 218, 225, 243, 245, 248, 272, 279, 281, 281, 282, 283, 297, 305, 307, 318, 320, 325, 332, 335, 341, 349, 350, 361, 368, 386, 387, 389, 823, 826, 837, 839, 867, 868, 874, 876, 880, 881, 889, 984, 995, 1008, 1012, 1013, 1019, 1026], "permittivity_that_each_adds": [0.01, 0.16, 0.0, 0.02, 0.0, 0.02, 0.0, 0.01, 0.0, 0.06, 0.06, 0.03, 0.2, 0.07, 0.02, 0.0, 0.0, 0.02, 0.07, 0.0, 0.0, 0.11, 0.0, 0.0, 0.23, 0.06, 0.02, 0.12, 0.01, 0.06, 0.24, 0.01, 0.05, 0.08, 0.03, 0.05, 0.0, 0.05, 0.0, 0.0, 0.0, 0.08, 0.01, 0.07, 0.0, 0.0, 0.0, 0.01, 0.0, 0.02, 0.01, 0.03, 0.02, 0.03, 0.0, 0.0, 0.01, 0.0, 0.0, 0.05, 0.02, 0.05, 0.0, 0.21, 0.17, 0.0, 0.15, 0.0, 0.0, 0.0, 0.0, 0.0, 0.0, 0.0], "other_optical_frequencies_cm-1": [9, 35, 39, 42, 47, 48, 49, 53, 61, 63, 64, 66, 68, 71, 72, 76, 80, 81, 83, 85, 86, 87, 90, 92, 93, 97, 104, 114, 118, 122, 126, 127, 130, 133, 148, 151, 154, 154, 165, 172, 173, 184, 185, 187, 188, 193, 193, 200, 203, 204, 211, 220, 221, 222, 239, 242, 243, 243, 245, 272, 279, 281, 288, 289, 293, 294, 296, 299, 307, 308, 312, 313, 317, 318, 319, 320, 322, 324, 328, 329, 330, 337, 340, 342, 342, 343, 353, 354, 356, 358, 360, 364, 378, 380, 382, 386, 391, 824, 825, 827, 835, 836, 839, 843, 863, 864, 871, 876, 877, 878, 884, 884, 890, 892, 893, 966, 973, 981, 1000, 1016, 1016, 1016, 1018, 1023, 1024, 1028, 1032], "highest_polar_longitudinal_frequency_cm-1": 1027}, "ground_state": {"method": "r²SCAN", "program": "dft", "energy_above_hull_meV_per_atom": 9, "magnetic_order": "none"}, "notes_on_the_results": {"notes": ["Of the 2.85 that the ions add to the mean permittivity, 0.24 comes from the vibration at 225 cm⁻¹ (kinetic energy 48% In, 38% O and 14% W) and 0.23 from that at 177 cm⁻¹ (47% O, 32% In and 21% W). The lowest vibration that adds 0.1 or more is at 49 cm⁻¹ (58% W, 27% O and 15% In), and adds 0.16. The polar vibrations' mean frequency, weighted by what each adds and taken over inverse squares, is 140 cm⁻¹. That leaves out those under 49 cm⁻¹, which together add only 0.01.", "The lowest optical vibration's kinetic energy is 85% O and 13% W, and the highest one's 100% O.", "The lowest frequency is too near zero to tell whether the crystal would distort, since for such a vibration a real one under 20 cm⁻¹ can't be told from an imaginary one.", "The structure's symmetry forbids piezoelectricity."]}, "run_times": {"this_property": ["r²SCAN DFPT Γ-point phonons, permittivity and Born charges with their ground state (68 atoms, 8 k-points, further k-points of its own for the field's response): 13 s on one H100 GPU."]}}